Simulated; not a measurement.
{"formula": "Y3Fe2", "space_group": "P4/mbm", "property": "magnetic ground state among collinear orders", "method": {"name": "r²SCAN", "program": "dft", "known_error": "On metals of V to Ni other than oxides and halides in our tests, it told rightly whether a magnet has a net moment or is an antiferromagnet in 82 of 96, made strong magnets' net moments 14% too large on average, and gave moments to 13 of 22 that have no magnetic order. Its competing phases and elements may have used any of our builds. Put on one zero, their energies agreed within 0.13 meV per atom in nine of ten, but about one magnetic run in fifty ended in another state."}, "notes": ["The moments are spins alone, and a site's is that within a sphere whose radius is about 0.4 of its atom's shortest bond.", "A label such as Y1 counts that element's sites, in the structure's order.", "Moments that are too large can reverse the polarisation's sign, as they do in iron.", "r²SCAN puts the magnetic metals Cr, Fe and Co too low in energy beside many of their compounds, so one that has been made can seem unstable, most of all where that element is among its competing phases.", "In our tests r²SCAN made most magnetic metals' net moments too large, a few by over half. A weak moment can be several times too large, and even a large one may not be real."], "caution": "Some of these results are doubtful; see the notes after them.", "values": {"magnetic_order": "ferromagnetic", "kind_of_order_is_decided_in_this_method": true, "net_moment_μB_per_formula_unit": 3.09, "magnetisation_T": 0.3, "site_moments_μB": {"Y1": -0.25, "Y2": -0.34, "Fe": 2.64}, "spin_polarisation_at_fermi_level_percent": -57, "list_of_orders": [{"order": "parallel spins", "energy_meV_per_magnetic_atom": 0}, {"order": "spins opposed in none of the Fe–Fe pairs at 2.34 Å, none at 4.10 Å and half at 4.40 Å", "energy_meV_per_magnetic_atom": 24}, {"order": "spins opposed in none of the Fe–Fe pairs at 2.34 Å, half at 4.10 Å and none at 4.40 Å", "energy_meV_per_magnetic_atom": 32}, {"order": "spins opposed in none of the Fe–Fe pairs at 2.34 Å, all at 4.10 Å and none at 4.40 Å", "energy_meV_per_magnetic_atom": 54}, {"order": "spins opposed in all of the Fe–Fe pairs at 2.34 Å, none at 4.10 Å and half at 4.40 Å", "energy_meV_per_magnetic_atom": 233}]}, "structure": {"cell": {"a": 7.65, "c": 4.095}, "sites": [["Y", "2a", 0, 0, 0], ["Y", "4h", 0.1735, 0.6735, 0.5], ["Fe", "4g", 0.3918, 0.8918, 0]], "relaxed_in": "r²SCAN", "starting_structure": "a calculated one from the Alexandria database"}, "ground_state": {"method": "r²SCAN", "program": "dft", "energy_above_hull_meV_per_atom": 162}, "notes_on_the_results": {"notes": ["By their coarse meshes of k-points, the list's energies can be several meV off.", "The polarisation is averaged over about 0.1 eV, and is negative since it favours the minority spin.", "Another structure of this formula, one built by analogy in space group Pnnm, lies 43 meV per atom below the crystal.", "The opposed moments on Y are too small to count in the order's name, and over 0.5 μB they would make it ferrimagnetic.", "This is the lowest state found from 14 collinear starts. The list's distances and energies, per Fe, are from rougher runs with fewer k-points, on the structure relaxed from parallel spins. With the two compared states relaxed and with the full k-points, the best other state (spins opposed in none of the pairs at 2.34 Å, all at 4.10 Å and half at 4.40 Å) lies 9.0 meV per Fe higher. The list leaves out further states, from +70 up.", "The best other state, which lay at +70 meV per Fe in the rougher runs, has relaxed into a structure that differs from the ground state's by a strain of up to 8.0% and shifts of up to 0.02 Å. A start with parallel spins that is relaxed from there reaches no clearly lower form."]}}